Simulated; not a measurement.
{"formula": "Mg7Mn5O12", "space_group": "P3m1", "property": "band gap", "method": {"name": "HSE06, without phonons or spin–orbit coupling", "program": "dft", "known_error": "In our tests on eight chalcogenides of divalent manganese, HSE06 missed the measured gap by 0.3 eV on average, and was about 1 eV too narrow in the one oxide."}, "notes": ["Whether the gap is direct is judged in the zone of the magnetic cell, which is twice as large as the crystal's primitive cell and folds its bands.", "Excitations within a partly filled d shell can absorb light far below this gap.", "The remaining notes are on the crystal's structure and ground state.", "r²SCAN+U can choose the wrong magnetic order, or give one to a crystal that really has none."], "caution": "The crystal's structure or ground state is in some doubt; see the notes after the results.", "structure": {"cell": {"a": 3.035, "c": 30.089}, "sites": [["Mg", "1a", 0, 0, 0], ["Mg", "1a", 0, 0, 0.2404], ["Mg", "1a", 0, 0, 0.4885], ["Mg", "1a", 0, 0, 0.7443], ["Mg", "1b", "1/3", "2/3", 0.0802], ["Mg", "1b", "1/3", "2/3", 0.3206], ["Mg", "1c", "2/3", "1/3", 0.1603], ["Mn", "1b", "1/3", "2/3", 0.5724], ["Mn", "1b", "1/3", "2/3", 0.8282], ["Mn", "1c", "2/3", "1/3", 0.4045], ["Mn", "1c", "2/3", "1/3", 0.6603], ["Mn", "1c", "2/3", "1/3", 0.9161], ["O", "1a", 0, 0, 0.1202], ["O", "1a", 0, 0, 0.3598], ["O", "1a", 0, 0, 0.6164], ["O", "1a", 0, 0, 0.8721], ["O", "1b", "1/3", "2/3", 0.2003], ["O", "1b", "1/3", "2/3", 0.4492], ["O", "1b", "1/3", "2/3", 0.705], ["O", "1b", "1/3", "2/3", 0.9608], ["O", "1c", "2/3", "1/3", 0.0401], ["O", "1c", "2/3", "1/3", 0.2805], ["O", "1c", "2/3", "1/3", 0.5278], ["O", "1c", "2/3", "1/3", 0.7835]], "relaxed_in": "r²SCAN+U (U = 1.7 eV on Mn)", "starting_structure": "a calculated one from the Materials Project"}, "values": {"band_gap_eV": 3.67, "gap_type": "direct", "least_direct_gap_eV": 3.67, "sizes_of_the_largest_moments_within_atomic_spheres_μB": {"Mn": 4.26}}, "ground_state": {"method": "r²SCAN+U", "program": "dft", "energy_above_hull_meV_per_atom": 16, "band_gap_eV": 2.81, "magnetic_order": "antiferromagnetic"}, "notes_on_the_results": {"notes": ["The remaining notes are on the crystal's structure and ground state.", "In its magnetic order, a distortion strains the crystal by up to 0.4% and shifts atoms by up to 0.03 Å, which is averaged out in the structure that is given."]}, "run_times": {"this_property": ["HSE06 single point with band energies (48 atoms, 24 k-points, bands at 6 k-points, spin-polarised): 1.9 min on 32 vCPUs (AMD EPYC)."]}}